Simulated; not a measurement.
{"formula": "LaPt4Bi12", "space_group": "Im-3", "property": "relaxed structure and formation energy", "method": {"name": "r²SCAN+rVV10", "program": "dft"}, "notes": ["A learned potential took the relaxation's first steps, and DFT finished it. No distortion of lower symmetry was looked for, except any that an order of spins or orbitals brings, so the crystal may be unstable against one.", "The hull is built from a list of measured and predicted phases of these elements, in the same method. Most of those were relaxed by a learned potential and then loosely by DFT, which in a few left the potential's cell as it was.", "In our tests the cohesive energies of 22 transition metals missed by 0.4 eV per atom on average, and a compound carries its elements' errors in proportion.", "Without spin–orbit coupling, which lowers free atoms of Tl, Pb, Bi and Po, the cohesive energy is too high.", "The states at the Fermi level are averaged over about 0.1 eV.", "The formation energy is relative to double hcp La, fcc Pt and rhombohedral Bi.", "Our list of phases has no other structure of this formula, so none was compared."], "values": {"formation_energy_eV_per_atom": -0.269, "energy_above_hull_meV_per_atom": 81, "cohesive_energy_eV_per_atom": 3.76, "band_gap_eV": 0.0, "states_at_fermi_level_per_eV_per_atom": 0.58, "unenhanced_sommerfeld_coefficient_mJ_per_K2_per_mol_of_atoms": 1.36, "density_g_per_cm3": 11.66, "volume_Å3_per_atom": 28.71, "magnetic_order": "none", "formation_energy_with_spin_orbit_eV_per_atom": -0.203, "band_gap_with_spin_orbit_eV": 0.0, "states_at_fermi_level_with_spin_orbit_per_eV_per_atom": 0.56, "dimensions_of_bonding": 3, "is_polar": false, "nearest_neighbours_Å": {"Pt–Bi": 2.78, "La–Bi": 3.68}, "neighbours": {"La": "12 Bi at 3.68 Å [distorted icosahedron]", "Pt": "6 Bi at 2.78 Å [octahedron, angles 86 to 94°]", "Bi": "2 Pt at 2.78 Å (127° apart), 2 Bi at 3.12 and 3.27 Å and 1 La at 3.68 Å"}, "lowest_mixture_of_other_formulas": [{"formula": "PtBi2", "space_group": "Pbca", "share_of_atoms": 0.706, "formation_energy_eV_per_atom": -0.274, "structure_is_from": "the Materials Project"}, {"formula": "LaBi2", "space_group": "C2/m", "share_of_atoms": 0.176, "formation_energy_eV_per_atom": -0.887, "structure_is_from": "our own calculations"}, {"formula": "Bi", "share_of_atoms": 0.118}], "energy_above_that_mixture_meV_per_atom": 81}, "structure": {"cell": {"a": 9.92}, "sites": [["La", "2a", 0, 0, 0], ["Pt", "8c", 0.25, 0.25, 0.25], ["Bi", "24g", 0, 0.1574, 0.3354]], "relaxed_in": "r²SCAN+rVV10", "before_relaxation": {"source": "a calculated one from the Alexandria database", "space_group": "Im-3", "cell": {"a": 10.045}, "sites": [["La", "2a", 0, 0, 0], ["Pt", "8c", 0.25, 0.25, 0.25], ["Bi", "24g", 0, 0.1586, 0.3352]]}}, "notes_on_the_results": {"notes": ["The values with spin–orbit coupling rest on a further run, with no atom moved. All the others leave it out. In our tests on four compounds of Pb, formation energies lay 0.12 eV per atom below measured enthalpies on average without the coupling, and 0.03 below with it. The coupling's change in the states at the Fermi level is only rough, above all near a band's edge, since its tetrahedra aren't corrected for the bands' curvature.", "No moments survive from a start with parallel spins."], "on_the_method": {"known_error": "On compounds with a large volume per atom in our tests, it missed measured formation enthalpies by 0.06 eV per atom and volumes by 1.7% on average. Its competing phases and elements may have used any of our builds. Put on one zero, their energies agreed within 0.13 meV per atom in nine of ten, but about one magnetic run in fifty ended in another state."}}, "run_times": {"relaxation_and_ground_state": ["The learned potential PET-MAD, first guess at the structure, which DFT may not use (17 atoms): 11 s on 4 vCPUs (Intel Xeon).", "r²SCAN+rVV10 single point, 2 runs (17 atoms): 15 s (4×4×4 k-mesh, light settings) and 24 s (3×3×3 k-mesh, spin-polarised) on 4 vCPUs (Intel Xeon).", "r²SCAN+rVV10 single point, 2 runs (17 atoms): 4 s (4×4×4 k-mesh, spin-polarised, light settings) and 11 s (6×6×6 k-mesh) on 16 vCPUs.", "r²SCAN+rVV10 relaxation (17 atoms, 5×5×5 k-mesh, 5 steps): 18 s on 16 vCPUs (Intel Xeon).", "r²SCAN+rVV10 single point with band energies (17 atoms, 5×5×5 k-mesh, bands at 35 k-points): 14 s on 16 vCPUs (Intel Xeon).", "r²SCAN+rVV10 single point with density of states (17 atoms, 32 k-points, 256-point k-mesh for the density of states): 6 s on 16 vCPUs (AMD EPYC).", "r²SCAN+rVV10+SOC single point with density of states (17 atoms, 32 k-points, 256-point k-mesh for the density of states): 43 s on 16 vCPUs (Intel Xeon).", "Together these used 29 vCPU-minutes."]}}